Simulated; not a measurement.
{"formula": "LuFeO3", "space_group": "Pnma", "property": "relaxed structure and ground state", "method": {"name": "B3LYP", "program": "dft", "in_general": "The crystal is relaxed with density functional theory in a plane-wave PAW code, using B3LYP, a hybrid functional that was fitted to molecules, with a fifth of exact exchange, with spin. DFT starts from a learned potential's guess (PET-MAD or PET-OMat) where that lies near the starting structure, and from the starting structure too where the guess goes far. A few collinear magnetic orders are tried wherever a moment survives, and the relaxation keeps the starting symmetry unless such an order lowers it. All this is at 0 K, for perfectly ordered crystals, without zero-point energy, spin–orbit coupling, a Hubbard U or long-range dispersion forces. Here r²SCAN relaxes each crystal first and searches its magnetic orders. B3LYP then relaxes it again on a coarser k-mesh, and its energy is corrected to the usual mesh by the change that r²SCAN shows between the two. In HSE06, where we tested it, that leaves an error of about 2 meV per atom in an insulator, and up to 20 in a metal. Where both functionals give a crystal no moments and a gap of over 0.15 eV, and r²SCAN shows that the coarser mesh displaces its structure, that is corrected in the same way."}, "values": {"volume_Å3_per_atom": 11.25, "density_g_per_cm3": 8.23, "formation_energy_eV_per_atom": -2.81, "band_gap_eV": 3.57, "least_direct_gap_eV": 3.57, "magnetic_order": "antiferromagnetic", "net_spin_moment_μB_per_formula_unit": 0.0, "largest_atomic_spin_moment_μB": 3.92}, "structure": {"cell": {"a": 5.583, "b": 7.669, "c": 5.253}, "sites": [["Lu", "4c", 0.0702, 0.25, 0.4787], ["Fe", "4a", 0, 0, 0], ["O", "4c", 0.4519, 0.25, 0.6236], ["O", "8d", 0.1939, 0.5634, 0.6919]], "relaxed_in": "B3LYP", "starting_structure": "a measured one from the Crystallography Open Database", "before_relaxation": {"space_group": "Pnma", "cell": {"a": 5.547, "b": 7.565, "c": 5.213}, "sites": [["Lu", "4c", 0.0715, 0.25, 0.48], ["Fe", "4a", 0, 0, 0], ["O", "4c", 0.4539, 0.25, 0.6199], ["O", "8d", 0.1929, 0.5621, 0.6893]]}}, "measured": ["Measured at an unlisted temperature: a = 5.547 Å, b = 7.565 Å and c = 5.213 Å (Marezio et al., Acta Crystallographica B 26, 2008, 1970; COD 2107090). The relaxed volume is 2.8% larger. In the measured cell, the relaxed fractional coordinates put every atom within 0.03 Å of its measured place."], "notes_on_the_results": {"notes": ["Relaxed LuFeO₃: space group Pnma, 20 atoms in the primitive cell, 11.25 Å³ per atom, 8.23 g/cm³", "Neighbours: Lu has 8 O at 2.19 to 2.74 Å [1 more O at 3.23 Å]. Fe has 6 O (2 at 2.01 and 4 at 2.04 Å) [FeO₆ octahedron]. O1 has 2 Fe at 2.04 Å and 2 Lu at 2.19 and 2.26 Å. O2 has 2 Fe at 2.01 and 2.04 Å and 3 Lu (1 at 2.24, 1 at 2.46 and 1 at 2.74 Å). The shortest Lu–Fe distance is 3.07 Å, Lu–Lu 3.68 Å and Fe–Fe 3.83 Å.", "Formation energy: −2.810 eV per atom, from hcp Lu (space group P6_3/mmc, ferromagnetic in the lowest state that our search found in B3LYP, unlike the real metal), ferromagnetic bcc Fe (space group Im-3m) and O₂ molecules.", "Magnetism: antiferromagnetic, with no net moment. Spins are opposed in all of the Fe–Fe pairs at 3.83 Å and in none at 5.25 Å. The spins form alternating (110) layers, 2.3 Å apart. The pairs that O bridges at over 140° are Fe–O–Fe at 3.83 Å (142°), all opposed. The moments within atomic spheres, whose radii are about 0.4 of each atom's shortest bond and so grow with it, are Fe ±3.92 μB. r²SCAN searched the magnetic orders from 18 collinear starts, and its best with opposed spins was then relaxed in B3LYP, as were parallel spins. In B3LYP it lies 200 meV per Fe below them. In r²SCAN itself, the best order with opposed spins lies 270 meV per Fe below parallel spins.", "r²SCAN had relaxed the crystal to 10.89 Å³ per atom.", "Band gap (B3LYP): 3.57 eV, direct, at the zone-boundary point k = (0, 0.5, 0.5). On this structure r²SCAN's gap is 1.73 eV, and direct. Here k is in the reciprocal axes of the conventional cell."]}, "run_times": {"this_calculation": ["r²SCAN single point, 7 runs (20 atoms): from 10 s (24 k-points, spin-polarised) to 25 s (72 k-points, spin-polarised, light settings) on 4 vCPUs, summing to 1.8 min.", "r²SCAN single point, 21 runs (spin-polarised): from 7 s (20 atoms, 72 k-points, light settings) to 52 s (40 atoms, 36 k-points, light settings) on 16 vCPUs, summing to 6.9 min.", "r²SCAN relaxation, 2 runs (20 atoms, spin-polarised): 10 s (54 k-points, 5 steps) and 11 s (90 k-points, 6 steps) on 16 vCPUs (AMD EPYC).", "B3LYP single point, 2 runs (20 atoms, 24 k-points, spin-polarised): 33 to 35 s each on 16 vCPUs (AMD EPYC).", "PBEsol+U single point, 2 runs (20 atoms, 18 k-points, spin-polarised): 16 s each on 4 vCPUs (Intel Xeon).", "B3LYP single point, 2 runs (20 atoms, 24 k-points, spin-polarised): 1.9 to 2.2 min each on 16 vCPUs (AMD EPYC).", "B3LYP relaxation, 2 runs (20 atoms, 24 k-points, spin-polarised, 5 steps): 92 s to 1.9 min each on 16 vCPUs (AMD EPYC).", "r²SCAN single point with band energies, 2 runs (20 atoms, 180 k-points, spin-polarised): 13 s (bands at 5 k-points) and 29 s (bands at 101 k-points) on 16 vCPUs (AMD EPYC).", "B3LYP single point with band energies (20 atoms, 32 k-points, bands at 1 k-point, spin-polarised): 65 s on 16 vCPUs (AMD EPYC).", "Together these used 4.9 vCPU-hours."]}}